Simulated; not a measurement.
{"fragment": "cyclo[C(CHC)CHCHCHCH]", "formula": "C7H5", "covered_by": "CN*, 2 in the cell, or 2.0 a nm²", "face": "Ru(0001)", "about": "Part of a network of reactions for the thermal atomic layer deposition of Ru on itself. The slab was cut from the crystal at rev-vdW-DF2's lattice (a = 2.711, c = 4.276 Å), and is 6.4 Å thick, with its lowest 50% of atoms held. In rev-vdW-DF2's tests of this slab with Cl, CO and an adatom, a finer k-mesh than the energies' moved an energy of adsorption by up to 0.01 eV (0.5%), a wider cell (where the site was the same) by 0.01 eV (0.6%), and more held layers by 0.07 eV (3.3%), where the percentages are of those energies' mean size.", "method": "Plane-wave PAW DFT in our DFT code. rev-vdW-DF2 made the structures and vibrations, from starts that learned potentials proposed, and r²SCAN+rVV10, optB88-vdW and RPBE are single points on those structures. optB88-vdW is close kin to rev-vdW-DF2, so their agreement shows little. RPBE has no dispersion, so it binds large fragments too weakly, to the slab and to each other. A star marks what is adsorbed. Energies are electronic, with no zero-point energy unless they say so. PET-MAD ran with D3 dispersion. The slab is Ru64, with its lowest 32 atoms held, in a cell of 1.02 nm² by 22.5 Å, with a dipole correction. Its k-mesh is 2×2 shifted for structures and 3×3 shifted for energies, which are extrapolated from a Gaussian smearing of 0.2 eV. Each energy had a search for lower electronic states. rev-vdW-DF2's also tested for a magnet, and the other methods have spin only where it found one. In a bond or a structure the slab's atoms are marked (s) and the layer's (l), and z is from the slab's highest atom under the layer alone. Atoms count as bonded within 1.22 times the sum of their covalent radii plus 0.1 Å, and hollows of different stacking aren't told apart. Wavenumbers are with the slab held still, so by the reduced mass the stretch of a bond to one of its atoms is too low, by up to about half where that atom is much the lighter. The layer is held still too, so the stretch of a heavy atom's bond to one of its light atoms can be several times too low. The layer's copies are spectators, and whatever the equation names is added to them. Every structure has that same count, which stay whole on the slab but are arranged anew, and its energy is taken against the layer alone, as its own search arranged it, which needn't be the lowest way. What is added can squeeze the spectators into the rest of a small cell, which can cost more than on a wide face at this coverage. Only a metal atom that is added, bare or in a complex, may bond to spectators, and not if one of its ligands is their like. Any other bond to one counts as another species, and so as another step. Whether such a layer would form, or last at a process's temperature, isn't tested here.", "the_layer_alone_in_rev-vdW-DF2": {"copies_by_their_bonds": {"C to 3 Ru; N to 2 Ru": 2}}, "known_errors": ["Against 9 binding energies of H, O and small molecules on Ru, Rh and Ir, derived from measurements, the mean absolute error was 0.33 eV (29% of the mean size) in rev-vdW-DF2, 0.49 (43%) in r²SCAN+rVV10, 0.33 (29%) in optB88-vdW and 0.29 (25%) in RPBE. In rev-vdW-DF2, all of them were too strong. RPBE's error is mostly that of NH₃ and two alkanes, which it binds too weakly or not at all. In rev-vdW-DF2, 7 differences between them of over 0.2 eV (0.61 on average) were 25% off, and 100% had the right sign. So rev-vdW-DF2 missed our pass mark (0.2 eV and 25%, with differences under 50% off and 85% right in sign). Trends between faces are barely tested. No measured case had a halogen, a precursor or a large ligand, or was on Mo or a compound.", "That check is of clean faces. Among spectators only two values were checked, water's binding among O on Ru and CO's barrier to burning among O on Rh (with 0.44 of a layer, against the measured 0.5), and the mean absolute error was 0.18 eV (20% of the mean size) in rev-vdW-DF2, 0.33 (37%) in r²SCAN+rVV10, 0.18 (21%) in optB88-vdW and 0.27 (30%) in RPBE. These are too few for a pass.", "A lower arrangement may exist. A fragment that is no step's reactant has seldom had such a start.", "Of 161 random states and tops on covered faces, a search twice as long from another seed found one lower by over 0.1 eV for 29 (18%), by 1.12 eV at most, and only a higher one for 25. It found one for 1 of the 2 that had none.", "In 14 random cases with no spin in the narrower cells, VASP's r²SCAN+rVV10 gave the saddles' heights over their two ends within 0.008 eV of this program's on average (1.0% of their mean size), and 0.04 eV at worst."], "search": "The learned potential PET-MAD relaxed 56 starts, and then 32 changes to the lowest. Some were set aside, as it broke up (1 start). Another learned potential relaxed the lowest again. DFT relaxed 5 of the proposed structures.", "reaction": "7 CH4(g) → cyclo[C(CHC)CHCHCHCH]* + 11.5 H2(g)", "its_energy_eV": {"covered": {"rev-vdW-DF2": 5.51, "r²SCAN+rVV10": 6.28, "optB88-vdW": 5.71, "RPBE": 8.26, "range": "2.75 eV, 43% of their mean size (0.77 eV without RPBE)", "signs": "agree"}, "clean": {"rev-vdW-DF2": 5.55, "r²SCAN+rVV10": 6.29, "optB88-vdW": 5.77, "RPBE": 8.23}}, "rise_from_the_clean_face_eV": {"rev-vdW-DF2": -0.04, "r²SCAN+rVV10": -0.01, "optB88-vdW": -0.06, "RPBE": 0.03, "range": "0.09 eV, of values near zero (0.05 eV without RPBE)", "signs": "too near zero to tell"}, "in_rev-vdW-DF2": {"bonded": "C to 3 Ru; C to 1 Ru (×6)", "bonded_on_the_clean_face": "C to 3 Ru; C to 1 Ru (×5)", "bonds_to_the_slab_Å": {"C1–Ru(s)": [1.98, 2.06, 2.08], "C2–Ru(s)": [2.17], "C4–Ru(s)": [2.53], "C5–Ru(s)": [2.16], "C7–Ru(s)": [2.35], "C9–Ru(s)": [2.42], "C11–Ru(s)": [2.19]}, "own_bonds_Å": {"C1–C2": 1.44, "C2–C4": 1.47, "C4–C5": 1.45, "C5–C7": 1.48, "C7–C9": 1.43, "C4–C11": 1.47, "C9–C11": 1.46}, "bader_charge_e": -0.74, "bader_charges_e": {"C1": -0.46, "C2": -0.09, "C4": -0.06, "C5": -0.13, "C7": -0.12, "C9": -0.11, "C11": -0.14}, "work_function_eV": {"the_layer_alone": 5.67, "with_it": 4.81}, "wavenumbers_cm-1": "87 140 195 251 339 351 418 485 527 543 576 614 687 735 748 763 776 800 862 880 951 969 1028 1107 1137 1176 1244 1275 1312 1320 1361 3027 3076 3079 3085 3099", "to_the_nearest_spectators_Å": ["C1–C(l) 2.90", "H12–C(l) 3.47"], "structure_Å": "C1 0.00 0.00 1.30; C2 1.01 -0.70 2.05; H3 1.73 -0.15 2.67; C4 1.10 -2.16 2.05; C5 0.03 -3.14 2.06; H6 -0.95 -2.92 2.48; C7 0.64 -4.49 2.12; H8 0.12 -5.35 2.54; C9 2.06 -4.33 2.16; H10 2.75 -5.08 2.55; C11 2.38 -2.90 2.10; H12 3.27 -2.48 2.58; Ru(s) -1.36 -0.61 -0.01; Ru(s) 1.44 -0.61 -0.08; Ru(s) 0.01 1.75 0.21; Ru(s) 0.01 -2.93 -0.09; Ru(s) 1.39 -5.23 0.02; Ru(s) 2.77 -2.93 -0.05; C(l) 1.31 2.58 1.43; C(l) 5.28 0.10 1.41"}, "run_times": ["a search for a fragment's layers with the learned potential PET-MAD (92 atoms): 2,597 s on 16 vCPUs (AMD EPYC).", "anneals by molecular dynamics, and relaxations with a learned potential, and not DFT (68 atoms): 94 s on one shared H100.", "relaxations with a learned potential, and not DFT, 2 runs (68 to 80 atoms): 1 to 2 s each on one shared H100.", "rev-vdW-DF2 relaxation of a slab in our DFT code, 10 runs (68 to 80 atoms): 43 to 194 s each on 16 vCPUs (AMD EPYC, Intel Xeon).", "rev-vdW-DF2 single point on a slab in our DFT code, with a search for lower electronic states, 3 runs (68 to 80 atoms): 35 to 584 s each on 16 vCPUs (AMD EPYC, Intel Xeon).", "a search for a fragment's poses with the learned potential PET-MAD (76 atoms): 251 s on 16 vCPUs (AMD EPYC).", "a search for a fragment's poses among spectators with the learned potential PET-MAD (80 atoms): 470 s on 16 vCPUs (Intel Xeon).", "r²SCAN+rVV10 single point on a slab in our DFT code, with a search for lower electronic states, 2 runs (68 to 80 atoms): 127 to 146 s each on 16 vCPUs (AMD EPYC).", "optB88-vdW single point on a slab in our DFT code, with a search for lower electronic states, 2 runs (68 to 80 atoms): 64 to 143 s each on 16 vCPUs (Intel Xeon).", "RPBE single point on a slab in our DFT code, with a search for lower electronic states, 2 runs (68 to 80 atoms): 33 to 41 s each on 16 vCPUs (AMD EPYC).", "rev-vdW-DF2 force constants of an adsorbate by finite differences in our DFT code, 2 runs (80 atoms): 596 to 646 s each on 16 vCPUs (AMD EPYC, Intel Xeon)."]}